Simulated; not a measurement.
{"formula": "ScIn(PO4)2", "space_group": "I-4m2", "property": "band gap", "method": {"name": "HSE06, without phonons or spin–orbit coupling, but for the values that name the coupling", "program": "dft"}, "structure": {"cell": {"a": 6.642, "c": 5.847}, "sites": [["Sc", "2a", 0, 0, 0], ["In", "2c", 0, 0.5, 0.25], ["P", "2b", 0, 0, 0.5], ["P", "2d", 0, 0.5, 0.75], ["O", "8i", 0.177, 0, 0.6698], ["O", "8i", 0.319, 0, 0.0848]], "relaxed_in": "r²SCAN", "starting_structure": "a calculated one, made by putting other elements into a structure from the Materials Project or the Crystallography Open Database and relaxing it with the learned potential PET-OMat"}, "values": {"band_gap_eV": 5.95, "gap_type": "direct", "valence_top_at": "Γ", "conduction_bottom_at": "Γ", "least_direct_gap_eV": 5.95, "band_gap_with_spin_orbit_eV": 5.95}, "ground_state": {"method": "r²SCAN", "program": "dft", "energy_above_hull_meV_per_atom": 17, "band_gap_eV": 4.78, "magnetic_order": "none"}, "notes_on_the_results": {"notes": ["Spin–orbit coupling doesn't change the gap in r²SCAN on this structure, and so is taken not to change HSE06's."], "on_the_method": {"known_error": "In our tests on crystals other than halides to which it gave 4 to 6 eV, HSE06 missed 14 measured band gaps by 0.4 eV on average, nearly always too narrow, and 28 edges of absorption by as much, either way."}}, "run_times": {"this_property": ["HSE06 single point with band energies (12 atoms, 45 k-points, bands at 5 k-points): 16 s on 16 vCPUs (AMD EPYC).", "r²SCAN+SOC single point with band energies (12 atoms, 4×4×4 k-mesh, with a search for the band edges over many further k-points): 15 s on 16 vCPUs (AMD EPYC).", "Together these used 8.3 vCPU-minutes.", "Of these, the runs added for a study of the band edges with spin–orbit coupling (methods run: r²SCAN+SOC) used 4.0 vCPU-minutes.", "A calculation may also rest on runs that weren't added for it."]}}